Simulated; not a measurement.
{"formula": "Sc2FeRh5", "space_group": "Pbam", "property": "magnetic ground state among collinear orders", "method": {"name": "r²SCAN", "program": "dft", "known_error": "On metals of V to Ni other than oxides and halides in our tests, it told rightly whether a magnet has a net moment or is an antiferromagnet in 82 of 96, made strong magnets' net moments 14% too large on average, and gave moments to 13 of 22 that have no magnetic order. Its competing phases and elements may have used any of our builds. Put on one zero, their energies agreed within 0.13 meV per atom in nine of ten, but about one magnetic run in fifty ended in another state."}, "notes": ["The moments are spins alone, and a site's is that within a sphere whose radius is about 0.4 of its atom's shortest bond.", "A label such as Rh2 counts that element's sites, in the structure's order.", "r²SCAN puts the magnetic metals Cr, Fe and Co too low in energy beside many of their compounds, so one that has been made can seem unstable, most of all where that element is among its competing phases.", "Plain r²SCAN's moments in the antiferromagnetic metals that we tested were about right where the measured ones are large, but 1 to 2 μB too high where those are about 2 μB or less. Plain r²SCAN also gives moments, small or large, to many metals that have no magnetic order."], "caution": "Some of these results are doubtful; see the notes after them.", "values": {"magnetic_order": "antiferromagnetic", "kind_of_order_is_decided_in_this_method": true, "net_moment_μB_per_formula_unit": 0.0, "site_moments_μB": {"Sc": [0.04, -0.04, 0.0], "Fe": [3.32, -3.32], "Rh2": [0.31, -0.31], "Rh3": [0.26, -0.26, 0.13, -0.13]}, "list_of_orders": [{"order": "the ground state's order (spins opposed in none of the Fe–Fe pairs at 4.09 Å, all at 5.45 Å and half at 5.97 Å)", "energy_meV_per_magnetic_atom": -78}, {"order": "spins opposed in none of the Fe–Fe pairs at 4.09 Å, none at 5.45 Å and all at 5.97 Å", "energy_meV_per_magnetic_atom": -71}, {"order": "spins opposed in all of the Fe–Fe pairs at 4.09 Å, all at 5.45 Å and half at 5.97 Å", "energy_meV_per_magnetic_atom": -47}, {"order": "spins opposed in none of the Fe–Fe pairs at 4.09 Å, none at 5.45 Å and half at 5.97 Å", "energy_meV_per_magnetic_atom": -38}, {"order": "parallel spins", "energy_meV_per_magnetic_atom": 0}]}, "structure": {"cell": {"a": 5.437, "b": 10.659, "c": 4.081}, "sites": [["Sc", "4g", 0.1766, 0.3605, 0], ["Fe", "2b", 0, 0, 0.5], ["Rh", "2d", 0, 0.5, 0.5], ["Rh", "4g", 0.1844, 0.1073, 0], ["Rh", "4h", 0.0725, 0.7574, 0.5]], "relaxed_in": "r²SCAN", "starting_structure": "a calculated one from the Alexandria database"}, "ground_state": {"method": "r²SCAN", "program": "dft", "energy_above_hull_meV_per_atom": 22}, "notes_on_the_results": {"notes": ["By their coarse meshes of k-points, the list's energies can be several meV off.", "Spins are parallel out to 4.08 Å, and opposed in all of the Fe–Fe pairs at 5.44 Å and in half at 5.98 Å. The spins form (100) layers 2.7 Å apart, two up and two down.", "This is the lowest state found from nine collinear starts. The list's distances and energies, per Fe, are from rougher runs with fewer k-points, on the structure relaxed from parallel spins. With the two compared states relaxed and with the full k-points, this state lies 81 meV per Fe below parallel spins. The list leaves out further states, from −28 up.", "By our own fit to the orders' energies, the couplings compete. So a non-collinear order, which this search leaves out, is likely to be lower."]}}